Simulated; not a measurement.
{"formula": "ZnSnGe2O6", "space_group": "C2/c", "property": "Bader charges", "method": {"name": "r²SCAN, with Bader's analysis of the density", "program": "our DFT code", "known_error": "In our tests on over 100 crystals, our DFT code's and VASP's mean charges of an element differed by 0.01 e in the median, and by about 0.3 e at most, in perchlorates, where our DFT code's match a calculation with all the electrons."}, "notes": ["A Bader charge is not an oxidation state: in a salt it's usually smaller, and in an alloy it also counts how the atoms share the space.", "Our own script averages the atoms' charges, and gives any maximum of the density on a bond between two like atoms of a non-metal or metalloid to those atoms.", "The values leave out spin–orbit coupling.", "The remaining notes are on the crystal's structure and ground state.", "The gap in r²SCAN is typically 20 to 30% too narrow, by our tests."], "caution": "The crystal's structure or ground state is in some doubt; see the notes after the results.", "structure": {"cell": {"a": 10.975, "b": 10.088, "c": 5.618, "beta": 109.67}, "sites": [["Zn", "4e", 0, 0.2184, 0.25], ["Sn", "4e", 0, 0.6465, 0.25], ["Ge", "8f", 0.2248, 0.0963, 0.7035], ["O", "8f", 0.0856, 0.1956, 0.61], ["O", "8f", 0.1366, 0.3129, 0.1521], ["O", "8f", 0.211, 0.0338, 0.4006]], "relaxed_in": "r²SCAN", "starting_structure": "a calculated one from the Alexandria database"}, "values": {"mean_charges_e": {"Zn": 1.38, "Sn": 1.46, "Ge": 2.52, "O": -1.31}, "mean_basin_volumes_Å3": {"Zn": 11.1, "Sn": 23.0, "Ge": 8.0, "O": 16.0}}, "ground_state": {"method": "r²SCAN", "program": "our DFT code", "energy_above_hull_meV_per_atom": 106, "magnetic_order": "none"}, "notes_on_the_results": {"notes": ["The remaining notes are on the crystal's structure and ground state.", "Learned potentials relaxed some other structures of this formula and put them higher, and DFT didn't calculate them, so one may still be lower."]}, "run_times": {"this_property": ["Our DFT code, r²SCAN single point with Bader charges (20 atoms, 120 k-points): 11 s on 16 vCPUs (AMD EPYC)."]}}